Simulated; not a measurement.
{"material": "amorphous ZrO₂", "defect": "O vacancy", "method": "These results are calculated by density functional theory, in the hybrid HSE06 unless a key names another functional. The film is modelled by 6 periodic cells, with no surface, which were chosen from 12 for a low energy and a wide gap. First the learned potential PET-MAD-S 1.6 quenched them from the melt at about 70 K/ps, with springs to keep hot anions from pairing. r²SCAN then aged each by keeping whichever of over 100 local disturbances lowered it, and r²SCAN+rVV10 relaxed it to zero stress. Plain r²SCAN then relaxed its atoms once more. Each site is a random O atom of a cell. The film only relaxes about the defect, and isn't melted or annealed with it. The search can move the defect by a bond or more, and to another place at each charge. Our plane-wave PAW DFT code relaxed each charge at fixed volume and spin, first in r²SCAN (500 eV) from distorted starts and from the neighbouring charges' structures, and then in HSE06 (450 eV) from the best of those, at Γ. Spin–orbit coupling and zero-point motion are left out. Charged cells have Kumagai and Oba's correction, and vertical levels that of Gake et al., both in our own code, with the film's dielectric constants from perturbation theory in r²SCAN, at Γ in one to three of its cells.", "known_error": "In our tests, mostly on vacancies, H and main-group guests in oxides and nitrides, a site's thermodynamic level in HSE06 moved by 0.05 eV in VASP at the same structures (root mean square), by 0.2 in a cell four times as large, and by 0.2 with 60% more starts, which moved a mean of six sites by 0.1. Most hardly moved, and a few by 1 eV or more. Those starts moved HSE06's vertical levels by 0.4 eV, and formation energies in both HSE06 and r²SCAN by 0.2, apart from two sites in Si₃N₄. Where we compared them, HSE06's gaps of such cells lay from about 1.5 eV under measured ones (SiO₂ and AlN) to about 1 over (Nb₂O₅), so whether a level near an edge is in a real film's gap isn't settled.", "check_against_measurements": "In HSE06, eleven vertical levels in amorphous oxides were 0.9 eV from measured absorption, photoemission and detrapping energies (root mean square), which misses our bar of 0.6, though an absorption also has the attraction that these leave out. The error in a change was 1.2 eV, against 2.1 for predicting none. HSE06's thermodynamic levels in two silicate glasses failed against redox potentials in melts: under 80% of pairs were in order, and changes were worse than predicting none. A melt compensates each charge and these cells don't, and the errors follow the defect's charge, by about 1 eV for each unit.", "definitions": "A level is the Fermi level at which two relaxed charges are equal in energy, whatever barrier lies between them. A vertical level keeps the atoms of its first charge, and has no attraction between electron and hole. Each method's edges are its own highest filled and lowest empty levels of the same cell with nothing added. They can be tail states, and they and the film's own traps can lie on the miscoordinated atoms that a fast quench leaves. U is the level at which a charge gains an electron less that at which it loses one. It is given only at sites where every carrier is on or beside the defect, so its mean needn't be the difference of the mean levels. A carrier counts as spread if under about half of it lies in a sphere of 15 atoms' volume. So small a cell can't hold a shallow, hydrogen-like state. A state with no unpaired electron is spin-restricted. Each method has its own state of each charge, which is the lowest that it found, except that one with a spread carrier has to be 0.7 eV lower to count, and one with a carrier trapped elsewhere 0.5 eV. Charges that weren't tried can be lower, as the film itself can trap further carriers. A bond is any contact within 0.45 Å of the covalent radii's sum that no third atom bridges at over 80°. Formation energies have the Fermi level at the method's own valence edge, and exchange atoms with O₂ molecules. They leave out what the glass itself gained, where undoing the defect shows a gain. That as first relaxed is of the vacancy where it was made, with no search. An atom's spin or share is that in its Voronoi cell.", "charges_tried": ["+2", "+1", "0", "−1", "−2"], "site": "12 of 12", "place_angstrom": [7.55, 9.6, 9.31], "bonds_of_the_O_that_was_there_in_r2scan": "Zr at 1.99, Zr at 2.03, Zr at 2.06 Å", "the_host_cells_atoms_by_number_of_bonds_in_r2scan": {"O": {"2": 3, "3": 46, "4": 23}, "Zr": {"5": 1, "6": 15, "7": 19, "8": 1}}, "structure_before_relaxing_made_from_the_r2scan_host": {"lattice_angstrom": [[10.994, 0.081, 0.074], [0.081, 10.905, 0.126], [0.074, 0.126, 11.398]], "positions_angstrom": {"O1": [4.86, 6.27, 2.72], "O2": [1.33, 9.78, 9.16], "O3": [1.56, 4.63, 2.19], "O4": [8.63, 9.08, 5.44], "O5": [1.15, 8.59, 0.86], "O6": [3.17, 3.55, 7.18], "O7": [1.29, 1.63, 1.76], "O8": [3.25, 0.79, 4.55], "O9": [8.78, 1.88, 11.35], "O10": [1.94, 6.89, 8.3], "O11": [4.23, 0.2, 7.14], "O12": [4.74, 4.0, 4.58], "O13": [1.36, 8.25, 5.72], "O14": [10.68, 7.02, 3.38], "O15": [9.12, 9.49, 0.29], "O16": [6.85, 5.17, 5.95], "O17": [9.93, 2.84, 2.06], "O18": [4.96, 5.86, 8.53], "O19": [2.74, 5.62, 5.71], "O20": [7.05, 10.8, 6.62], "O21": [7.15, 7.21, 10.56], "O22": [6.08, 8.7, 4.34], "O23": [2.41, 1.27, 8.63], "O24": [8.53, 10.79, 3.04], "O25": [8.61, 3.41, 7.22], "O26": [5.68, 0.13, 3.44], "O27": [7.58, 5.42, 1.07], "O28": [0.25, 1.06, 4.26], "O29": [7.29, 3.99, 10.38], "O30": [9.87, 10.48, 9.27], "O31": [3.7, 9.11, 5.3], "O32": [3.99, 8.4, 8.26], "O33": [10.1, 6.32, 1.08], "O34": [4.88, 6.81, 5.82], "O35": [9.74, 4.17, 11.08], "O36": [2.22, 6.03, 0.09], "O37": [5.79, 3.35, 7.77], "O38": [5.4, 1.76, 5.48], "O39": [8.26, 4.4, 3.23], "O40": [3.13, 10.69, 11.05], "O41": [10.56, 3.95, 4.82], "O42": [4.65, 7.76, 10.76], "O43": [3.84, 3.52, 2.21], "O44": [0.65, 4.57, 8.17], "O45": [1.56, 3.14, 10.99], "O46": [7.77, 1.54, 8.84], "O47": [0.28, 0.12, 0.01], "O48": [0.97, 2.34, 6.91], "O49": [8.19, 2.13, 5.07], "O50": [9.76, 0.25, 6.69], "O51": [10.43, 7.45, 10.1], "O52": [6.68, 10.76, 0.66], "O53": [9.17, 5.47, 8.89], "O54": [4.88, 5.27, 11.4], "O55": [10.93, 6.08, 6.26], "O56": [7.51, 7.74, 2.2], "O57": [3.2, 4.48, 9.71], "O58": [2.13, 3.36, 4.54], "O59": [9.99, 8.19, 7.39], "O60": [2.49, 6.91, 3.2], "O61": [8.65, 6.5, 4.8], "O62": [4.62, 2.54, 10.69], "O63": [10.85, 9.64, 4.29], "O64": [10.77, 2.22, 9.39], "O65": [2.59, 9.57, 2.97], "O66": [6.43, 2.47, 2.07], "O67": [5.2, 10.3, 9.78], "O68": [3.85, 0.82, 1.68], "O69": [1.78, 10.8, 6.7], "O70": [5.13, 8.7, 1.71], "O71": [6.96, 8.06, 7.41], "Zr72": [1.81, 3.17, 8.94], "Zr73": [4.86, 4.76, 6.45], "Zr74": [8.81, 6.31, 2.68], "Zr75": [0.59, 2.77, 3.28], "Zr76": [10.78, 2.15, 0.3], "Zr77": [8.27, 11.0, 10.63], "Zr78": [2.06, 10.68, 1.35], "Zr79": [8.59, 9.63, 7.56], "Zr80": [4.85, 0.69, 11.36], "Zr81": [5.99, 8.37, 9.26], "Zr82": [1.09, 4.3, 6.12], "Zr83": [8.92, 3.3, 9.26], "Zr84": [1.01, 6.73, 1.73], "Zr85": [5.31, 10.55, 5.5], "Zr86": [2.97, 1.64, 6.38], "Zr87": [1.74, 10.13, 4.79], "Zr88": [10.83, 6.56, 8.28], "Zr89": [9.38, 0.24, 4.6], "Zr90": [4.16, 8.17, 3.35], "Zr91": [8.58, 4.17, 5.24], "Zr92": [4.9, 2.08, 3.3], "Zr93": [6.91, 7.29, 5.61], "Zr94": [7.09, 1.93, 6.89], "Zr95": [8.93, 6.11, 10.81], "Zr96": [6.99, 9.75, 2.47], "Zr97": [0.28, 0.51, 7.99], "Zr98": [10.95, 9.33, 10.79], "Zr99": [10.35, 7.87, 5.25], "Zr100": [8.01, 3.36, 1.32], "Zr101": [3.33, 10.3, 8.94], "Zr102": [2.94, 4.11, 0.49], "Zr103": [3.01, 7.53, 6.56], "Zr104": [3.26, 4.99, 3.58], "Zr105": [5.44, 4.09, 9.67], "Zr106": [3.37, 6.56, 9.74], "Zr107": [5.81, 6.78, 0.9]}}, "gap_in_hse06_ev": 5.24, "gap_in_r2scan_ev": 4.07, "levels": [{"charges": "+2/+1", "above_valence_edge_in_hse06_ev": 4.4, "below_conduction_edge_in_hse06_ev": 0.84, "above_valence_edge_in_r2scan_ev": 3.53}, {"charges": "+1/0", "above_valence_edge_in_hse06_ev": 4.36, "below_conduction_edge_in_hse06_ev": 0.88, "above_valence_edge_in_r2scan_ev": 3.57}, {"charges": "0/−1", "above_valence_edge_in_hse06_ev": 4.75, "below_conduction_edge_in_hse06_ev": 0.49, "above_valence_edge_in_r2scan_ev": 3.89}, {"charges": "−1/−2", "above_valence_edge_in_hse06_ev": 4.56, "below_conduction_edge_in_hse06_ev": 0.68, "above_valence_edge_in_r2scan_ev": 4.12, "notes_on_hse06": ["Here a carrier lies mainly on the film's atoms beyond the defect's first neighbours at charge −2, in a trap that the film has anyway or that the defect made, or the defect has moved."]}, {"charges": "+2/0", "above_valence_edge_in_hse06_ev": 4.38, "below_conduction_edge_in_hse06_ev": 0.86, "above_valence_edge_in_r2scan_ev": 3.55}, {"charges": "0/−2", "above_valence_edge_in_hse06_ev": 4.66, "below_conduction_edge_in_hse06_ev": 0.58, "above_valence_edge_in_r2scan_ev": 4.01, "notes_on_hse06": ["Here a carrier lies mainly on the film's atoms beyond the defect's first neighbours at charge −2, in a trap that the film has anyway or that the defect made, or the defect has moved."]}], "vertical_levels": [{"from_charge": "+1", "to_charge": "+2", "above_valence_edge_in_hse06_ev": 3.2, "below_conduction_edge_in_hse06_ev": 2.04}, {"from_charge": "0", "to_charge": "+1", "above_valence_edge_in_hse06_ev": 3.02, "below_conduction_edge_in_hse06_ev": 2.22}, {"from_charge": "−1", "to_charge": "0", "above_valence_edge_in_hse06_ev": 3.92, "below_conduction_edge_in_hse06_ev": 1.32}], "u_by_charge_in_hse06_ev": {"+1": -0.04, "0": 0.39}, "neutral_formation_energy_as_first_relaxed_in_hse06_ev": 5.79, "neutral_formation_energy_as_first_relaxed_in_r2scan_ev": 5.83, "states_in_hse06": [{"charge": "+2", "unpaired_electrons": 0, "lowest_of_the_charges_tried_at_fermi_levels": "below 4.38 eV", "formation_energy_in_hse06_ev": -2.98, "formation_energy_in_r2scan_ev": -1.27, "correction_included_in_hse06_ev": 0.17, "O_atoms_that_moved_over_1.2_angstrom_and_may_have_moved_the_defect": 1, "unpaired_electrons_tried_in_either_method": [0], "starts": {"HSE06": 1, "r²SCAN": 9}, "largest_force_ev_per_angstrom": 0.022, "relaxed_positions_of_atoms_that_moved_over_0.15_angstrom": {"O11": [4.25, 0.15, 7.31], "O18": [5.1, 6.01, 8.67], "O29": [7.22, 3.83, 10.43], "O32": [4.04, 8.48, 8.39], "O34": [4.91, 6.83, 5.98], "O38": [5.31, 1.77, 5.62], "O40": [3.69, 10.82, 11.03], "O42": [4.79, 7.86, 10.75], "O47": [0.49, 0.11, -0.16], "O62": [4.45, 2.75, 10.76], "O66": [6.24, 2.32, 1.78], "O67": [7.18, 9.66, 9.24], "O68": [3.8, 0.95, 1.88], "O71": [7.17, 7.89, 7.38], "Zr78": [2.21, 10.67, 1.22], "Zr80": [5.12, 1.25, 11.86], "Zr81": [6.11, 7.94, 9.15], "Zr92": [4.78, 2.1, 3.46], "Zr101": [3.28, 10.35, 9.08]}}, {"charge": "+1", "unpaired_electrons": 1, "carriers": "on or beside the defect", "formation_energy_in_hse06_ev": 1.42, "formation_energy_in_r2scan_ev": 2.26, "correction_included_in_hse06_ev": 0.02, "O_atoms_that_moved_over_1.2_angstrom_and_may_have_moved_the_defect": 1, "atoms_with_most_spin": [{"atom": "Zr81", "spin": 0.36, "from_where_the_vacancy_was_made_angstrom": 2.2, "bonds": "O at 2.04, O at 2.09, O at 2.10, O at 2.10, O at 2.23, O at 2.40 Å"}, {"atom": "Zr101", "spin": 0.29, "from_where_the_vacancy_was_made_angstrom": 4.3, "bonds": "O at 2.04, O at 2.06, O at 2.09, O at 2.09, O at 2.15 Å"}], "unpaired_electrons_tried_in_either_method": [1], "starts": {"HSE06": 1, "r²SCAN": 16}, "largest_force_ev_per_angstrom": 0.02, "relaxed_positions_of_atoms_that_moved_over_0.15_angstrom": {"O11": [4.3, 0.13, 7.29], "O18": [5.05, 6.0, 8.64], "O38": [5.33, 1.77, 5.62], "O40": [3.67, 10.87, 11.1], "O47": [0.48, 0.12, -0.12], "O62": [4.49, 2.76, 10.78], "O66": [6.25, 2.34, 1.79], "O67": [7.33, 9.68, 9.25], "O68": [3.81, 0.97, 1.9], "Zr78": [2.22, 10.68, 1.24], "Zr80": [5.12, 1.23, 11.85], "Zr81": [6.0, 8.13, 9.16], "Zr86": [3.05, 1.59, 6.52], "Zr92": [4.8, 2.12, 3.46], "Zr101": [3.41, 10.31, 9.09]}}, {"charge": "0", "unpaired_electrons": 0, "carriers": "on or beside the defect", "lowest_of_the_charges_tried_at_fermi_levels": "above 4.38 eV and below 4.66 eV", "formation_energy_in_hse06_ev": 5.79, "formation_energy_in_r2scan_ev": 5.83, "other_minima": [{"uncorrected_energy_over_this_in_hse06_ev": 0.76, "unpaired_electrons": 2}], "unpaired_electrons_tried_in_either_method": [0, 2], "starts": {"HSE06": 2, "r²SCAN": 27}, "largest_force_ev_per_angstrom": 0.031, "relaxed_positions_of_atoms_that_moved_over_0.15_angstrom": {"O4": [8.53, 8.83, 5.51], "O9": [8.74, 1.83, 11.19], "O15": [8.97, 9.5, 0.15], "O24": [8.57, 10.68, 3.18], "O40": [3.28, 10.62, 11.07], "O52": [6.73, 10.85, 0.83], "O63": [10.82, 9.68, 4.5], "O67": [5.66, 10.39, 9.92], "Zr77": [7.97, 10.91, 10.46], "Zr81": [6.12, 8.44, 9.3], "Zr89": [9.47, 0.42, 4.6]}}, {"charge": "−1", "unpaired_electrons": 1, "carriers": "on or beside the defect", "formation_energy_in_hse06_ev": 10.54, "formation_energy_in_r2scan_ev": 9.72, "correction_included_in_hse06_ev": 0.12, "atoms_with_most_spin": [{"atom": "Zr81", "spin": 0.38, "from_where_the_vacancy_was_made_angstrom": 1.8, "bonds": "O at 2.07, O at 2.07, O at 2.14, O at 2.22, O at 2.37 Å"}, {"atom": "Zr77", "spin": 0.23, "from_where_the_vacancy_was_made_angstrom": 1.7, "bonds": "O at 2.00, O at 2.14, O at 2.21, O at 2.21, O at 2.31, O at 2.59 Å"}], "other_minima": [{"uncorrected_energy_over_this_in_hse06_ev": -0.11, "unpaired_electrons": 1, "carriers": "some trapped elsewhere in the film"}], "unpaired_electrons_tried_in_either_method": [1], "starts": {"HSE06": 2, "r²SCAN": 20}, "largest_force_ev_per_angstrom": 0.053, "relaxed_positions_of_atoms_that_moved_over_0.15_angstrom": {"O4": [8.58, 8.92, 5.46], "O15": [8.99, 9.47, 0.17], "O52": [6.66, 10.85, 0.8], "O67": [5.44, 10.55, 9.84], "Zr77": [7.95, 10.82, 10.44], "Zr81": [6.17, 8.51, 9.35]}}, {"charge": "−2", "unpaired_electrons": 0, "carriers": "some trapped elsewhere in the film", "lowest_of_the_charges_tried_at_fermi_levels": "above 4.66 eV", "formation_energy_in_hse06_ev": 15.1, "formation_energy_in_r2scan_ev": 13.85, "correction_included_in_hse06_ev": 0.38, "trapped_pairs": [{"what": "a pair of electrons", "mainly_on": [{"atom": "Zr73", "share": 0.23, "from_where_the_vacancy_was_made_angstrom": 6.5, "bonds": "O at 2.02, O at 2.04, O at 2.06, O at 2.34, O at 2.46, O at 2.55 Å"}, {"atom": "Zr91", "share": 0.2, "from_where_the_vacancy_was_made_angstrom": 6.8, "bonds": "O at 2.10, O at 2.10, O at 2.11, O at 2.16, O at 2.16, O at 2.54 Å"}, {"atom": "Zr94", "share": 0.19, "from_where_the_vacancy_was_made_angstrom": 4.1, "bonds": "O at 2.12, O at 2.13, O at 2.15, O at 2.15, O at 2.16, O at 2.24 Å"}]}], "other_minima": [{"uncorrected_energy_over_this_in_hse06_ev": 0.42, "unpaired_electrons": 0}], "unpaired_electrons_tried_in_either_method": [0], "starts": {"HSE06": 2, "r²SCAN": 20}, "largest_force_ev_per_angstrom": 0.021, "relaxed_positions_of_atoms_that_moved_over_0.15_angstrom": {"O12": [4.82, 4.0, 4.34], "O15": [9.02, 9.48, 0.17], "O16": [7.0, 5.39, 6.13], "O18": [5.14, 5.96, 8.75], "O19": [2.51, 5.64, 5.51], "O26": [5.77, 0.26, 3.51], "O37": [5.87, 3.27, 7.94], "O38": [5.24, 1.87, 5.64], "O49": [8.33, 1.99, 5.04], "O61": [8.57, 6.61, 4.73], "O67": [5.43, 10.38, 9.81], "Zr73": [5.27, 4.34, 6.28], "Zr77": [8.07, 10.94, 10.5]}}]}